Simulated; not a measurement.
{"formula": "Nb3Sn", "space_group": "Pm-3n", "property": "the elastic constants, and the bulk, shear and Young's moduli", "method": {"name": "small strains, starting from the crystal as relaxed in vdW-DF-cx", "program": "VASP 6.6.1", "run_in": "vdW-DF-cx", "as_run": ["VASP strained the relaxed crystal, in vdW-DF-cx."], "in_general": "The cell is strained slightly along each independent direction, its atoms are relaxed, and the elastic constants are read from the stresses, in the ground state's own method and magnetic order. The moduli are Hill's means for a dense polycrystal at 0 K. They say how a perfect crystal gives at first, and nothing of when it yields or breaks. Our DFT code, VASP or ABINIT gives the forces and stresses, and our own scripts fit the constants to them. Outside our DFT code they also relax the atoms, and they correct VASP's stress for its cutoff."}, "notes": ["VASP strained the relaxed crystal, in vdW-DF-cx."], "structure": {"cell": {"a": 5.265}, "sites": [["Nb", "6c", 0.25, 0, 0.5], ["Sn", "2a", 0, 0, 0]], "relaxed_in": "vdW-DF-cx", "starting_structure": "a measured one from the Crystallography Open Database"}, "values": {"bulk_modulus_in_GPa": 177, "shear_modulus_in_GPa": 36, "Young's_modulus_in_GPa": 102}, "notes_on_the_results": {"notes": ["Elastic constants in GPa (atoms relaxed under strains of about 2%): C₁₁ = 237, C₁₂ = 147, C₄₄ = 31.8.", "A polycrystal, by Hill's mean: bulk modulus 177 GPa, shear modulus 36.5 GPa, Young's modulus 102 GPa, Poisson's ratio 0.40."]}, "run_times": {"this_calculation": ["The learned potential PET-OMat, finite-difference Hessian to precondition DFT's relaxation, 2 runs (8 atoms): 13 to 14 s each on 4 vCPUs (Intel Xeon).", "VASP, vdW-DF-cx relaxation in a fixed cell for the elastic constants, 2 runs (8 atoms, 13×13×13 k-mesh): 41 min (5 steps) and 47 min (6 steps) on 16 vCPUs (AMD EPYC).", "Together these used 23 vCPU-hours."]}}